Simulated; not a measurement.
{"formula": "SrYAuTe3", "space_group": "Pnma", "property": "Bader charges", "method": {"name": "r²SCAN+rVV10, with Bader's analysis of the density", "program": "our DFT code", "known_error": "In our tests on over 100 crystals, our DFT code's and VASP's mean charges of an element differed by 0.01 e in the median, and by about 0.3 e at most, in perchlorates, where our DFT code's match a calculation with all the electrons."}, "notes": ["Sites are numbered by element in the order of the structure's list, and are given only where an element's atoms differ by 0.05 e or more.", "A Bader charge is not an oxidation state: in a salt it's usually smaller, and in an alloy it also counts how the atoms share the space.", "Our own script averages the atoms' charges, and gives any maximum of the density on a bond between two like atoms of a non-metal or metalloid to those atoms.", "The values leave out spin–orbit coupling.", "The remaining notes are on the crystal's structure and ground state.", "Without spin–orbit coupling, a narrow gap in r²SCAN+rVV10 of a compound of Sb, Te, Hg or Tl can be too wide as well as too narrow.", "With spin–orbit coupling a gap in r²SCAN+rVV10 is usually too narrow, so it needn't be nearer the real one than the gap without."], "caution": "The crystal's structure or ground state is in some doubt; see the notes after the results.", "structure": {"cell": {"a": 14.48, "b": 4.353, "c": 11.658}, "sites": [["Sr", "4c", 0.2164, 0.25, 0.0524], ["Y", "4c", 0.0106, 0.25, 0.3274], ["Au", "4c", 0.4939, 0.25, 0.5885], ["Te", "4c", 0.1107, 0.25, 0.5621], ["Te", "4c", 0.3526, 0.25, 0.7525], ["Te", "4c", 0.381, 0.25, 0.375]], "relaxed_in": "r²SCAN+rVV10", "starting_structure": "a calculated one from the Open Quantum Materials Database"}, "values": {"mean_charges_e": {"Sr": 1.48, "Y": 1.86, "Au": -0.37, "Te": -0.99}, "charges_of_unlike_sites_e": {"Te1": -1.32, "Te2": -1.02, "Te3": -0.64}, "mean_basin_volumes_Å3": {"Sr": 20.1, "Y": 16.0, "Au": 24.5, "Te": 41.0}}, "ground_state": {"method": "r²SCAN+rVV10", "program": "our DFT code", "energy_above_hull_meV_per_atom": 8, "magnetic_order": "none"}, "notes_on_the_results": {"notes": ["The remaining notes are on the crystal's structure and ground state.", "The ground state's band edges weren't searched for again with spin–orbit coupling, so its gap with that may be too wide."]}, "run_times": {"this_property": ["Our DFT code, r²SCAN+rVV10 single point with Bader charges (24 atoms, 60 k-points): 19 s on 16 vCPUs (AMD EPYC)."]}}